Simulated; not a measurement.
{"formula": "Ti2Ta2Ir", "space_group": "I4/mmm", "property": "plasma frequency and Fermi velocity", "method": {"name": "r²SCAN", "program": "The DFT code and BoltzTraP2 26.3.1", "known_error": "In our tests on 28 metals, its plasma frequencies missed the measured ones by 13% in the median and were mostly too high, most of all in the magnets Fe and FeSn, at 1.7 and 2.6 times the measured."}, "notes": ["BoltzTraP2 interpolated the bands from 244 irreducible k-points. The sums over the Fermi surface are at 300 K, without spin–orbit coupling. The plasma frequency is Drude's, unscreened. All electrons are taken to have one mean free path λ, which isn't calculated. Correlations that make electrons heavier are left out."], "structure": {"cell": {"a": 3.149, "c": 16.509}, "sites": [["Ti", "4e", 0, 0, 0.4059], ["Ta", "4e", 0, 0, 0.1979], ["Ir", "2a", 0, 0, 0]], "relaxed_in": "r²SCAN", "starting_structure": "a calculated one from the Alexandria database"}, "values": {"plasma_frequency_eV": 5.26, "rms_fermi_velocity_1e5_m_per_s": 4.43, "resistivity_times_mean_free_path_1e-16_ohm_m2": 8.27, "lowest_plasma_frequency_eV": 2.53, "highest_plasma_frequency_eV": 6.19, "resistivity_times_mean_free_path_along_best_axis_1e-16_ohm_m2": 6.04, "resistivity_times_mean_free_path_along_worst_axis_1e-16_ohm_m2": 31.7}, "ground_state": {"method": "r²SCAN", "program": "dft", "energy_above_hull_meV_per_atom": 66, "magnetic_order": "none"}, "notes_on_the_results": {"notes": ["The plasma frequency is 6.19 eV in the ab plane and 2.53 along c, with a root mean square of 5.26. On their own k-mesh, these sums have 0.88 states per eV and atom at the Fermi level.", "The resistivity times λ is 6.04 × 10⁻¹⁶ Ω m² in the ab plane and 31.7 along c, with a harmonic mean of 8.27."]}, "run_times": {"this_property": ["r²SCAN single point with band energies, 3 runs (5 atoms, 675 k-points): from 9 s (bands at 108 k-points) to 13 s (bands at 320 k-points) on 4 vCPUs (AMD EPYC), summing to 34 s.", "BoltzTraP2, band interpolation and Boltzmann transport, 2 runs (5 atoms, 7 bands): 5 s (108 irreducible k-points) and 8 s (244 irreducible k-points) on 4 vCPUs.", "Together these used 3.1 vCPU-minutes."]}}